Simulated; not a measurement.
{"formula": "HBO2", "space_group": "P2_1/c", "property": "band gap", "method": {"name": "HSE06, without phonons or spin–orbit coupling, but for the values that name the coupling", "program": "dft"}, "notes": ["HSE06's band edges were sought on its k-mesh, at points where the ground state's bands lie at or near their edges, and where its own levels pointed to a narrower gap. So a place that symmetry doesn't fix is usually taken from those bands, and is only rough.", "Coordinates of k are in the reciprocal axes of the conventional cell."], "structure": {"cell": {"a": 6.716, "b": 8.848, "c": 6.809, "beta": 94.88}, "sites": [["H", "4e", 0.0672, 0.1327, 0.455], ["H", "4e", 0.1248, 0.1322, 0.0036], ["H", "4e", 0.3147, 0.0428, 0.9177], ["B", "4e", 0.1705, 0.6633, 0.9035], ["B", "4e", 0.3293, 0.0434, 0.2335], ["B", "4e", 0.4793, 0.7099, 0.7642], ["O", "4e", 0.0152, 0.7169, 1.0007], ["O", "4e", 0.183, 0.5132, 0.8604], ["O", "4e", 0.219, 0.0449, 0.0225], ["O", "4e", 0.3165, 0.7378, 0.3552], ["O", "4e", 0.3771, 0.1956, 0.2887], ["O", "4e", 0.497, 0.5587, 0.722]], "relaxed_in": "r²SCAN+rVV10", "starting_structure": "a measured one from the Crystallography Open Database"}, "values": {"band_gap_eV": 8.53, "gap_type": "indirect, but nearly direct", "valence_top_at": "near k = (0.37, 0.21, −0.15)", "conduction_bottom_at": "Γ", "least_direct_gap_eV": 8.55, "least_direct_gap_at": "Γ", "band_gap_with_spin_orbit_eV": 8.53}, "ground_state": {"method": "r²SCAN+rVV10", "program": "dft", "energy_above_hull_meV_per_atom": 0, "band_gap_eV": 7.16, "magnetic_order": "none"}, "notes_on_the_results": {"notes": ["Spin–orbit coupling doesn't change the gap in r²SCAN on this structure, and so is taken not to change HSE06's.", "The remaining notes are on the crystal's structure and ground state.", "Its volume ends 5% smaller than in the measured structure from which it began. The calculation leaves out thermal and zero-point expansion."], "on_the_method": {"known_error": "In our tests on 19 crystals other than halides to which it gave over 6 eV, HSE06 missed the measured gap, mostly an edge of absorption, by 0.65 eV on average, and was usually too narrow."}}, "run_times": {"this_property": ["HSE06 single point with band energies (48 atoms, 16 k-points, bands at 5 k-points): 41 s on 16 vCPUs (AMD EPYC).", "r²SCAN single point (48 atoms, 24 k-points): 20 s on 4 vCPUs (AMD EPYC).", "r²SCAN single point (48 atoms, 96 k-points): 14 s on 16 vCPUs (AMD EPYC).", "r²SCAN single point with band energies, 2 runs (48 atoms, 24 k-points): 9 s (bands at 22 k-points) and 16 s (bands at 69 k-points) on 16 vCPUs (AMD EPYC).", "r²SCAN+SOC single point with band energies (48 atoms, 24 k-points, with a search for the band edges over many further k-points): 27 s on 16 vCPUs (AMD EPYC).", "Together these used 30 vCPU-minutes.", "Of these, the runs added for a study of the band edges with spin–orbit coupling (methods run: r²SCAN, r²SCAN+SOC) used 19 vCPU-minutes.", "A calculation may also rest on runs that weren't added for it."]}}